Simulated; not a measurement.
{"material": "amorphous Ta₀.₈Ca₀.₂O₁.₆N₀.₄ on GaN", "family": "amorphous insulators on GaN and silicon carbide", "design": {"channel": "GaN", "host": "Ta", "guest": "Ca", "share": 0.2, "nitrogen": 0.2}, "what": "one periodic stack of amorphous Ta₀.₈Ca₀.₂O₁.₆N₀.₄ and GaN(0001), with two interfaces", "formula": "Ca7Ga120Ta28H18N136O62", "method": "Quenched from the melt with the learned potential PET-MAD, and partly relaxed in r²SCAN with the channel's inner planes held. The barriers use this stack's line-up, HSE06 edges for the channel, and dielectric-dependent PBE0 edges for the vibrating glass. The channel is two mirrored halves, whose backs are capped with hydrogen and face each other across a gap.", "check_against_measurements": {"summary": "Barriers for holes were compared with 18 photoemission values from three groups, mostly of simple oxides on GaN. A change of insulator within one group's values was 0.63 eV off, against 1.03 eV for predicting no change, but among the metal oxides alone it was hardly better than predicting no change. Barriers for electrons failed the same check (1.6 eV off, no better than no change), and oxynitrides, the interface's own dipole and the other properties are unchecked.", "properties": {"barrier for holes": {"bar": "missed, with an error in a change of 0.63 eV, where 0.5 was allowed and predicting no change gives 1.03", "least_change_taken_as_resolved": "0.65 eV"}}, "failed": {"barrier for electrons": "an error in a change of 1.63 eV, against a bar of 0.50 and 1.60 for predicting no change"}}, "known_limit": "Against 12 measured cases on GaN and SiC, ten of this method's conduction edges were within about 0.8 eV, as often high as low. MgO's was about 3 eV too low, and that of an oxide of Al and Ti 1.5 eV too high. So a change in the barrier for electrons between insulators was no better than predicting none.", "caveats": ["By our own rule, a cell is partly crystallised if its cations' strongest Bragg peak is over half a perfect crystal's. Glassy ones have 0.15 to 0.4 of it, and some lie between.", "The hybrid's gaps of these glasses can miss those of real films by about 2 eV either way. Silica's is 9.9 eV against a measured 8.9 (Afanas'ev and Stesmans, 2000), and MgO's barriers on GaN are 2.3 eV for holes and 0.1 for electrons, against a measured 1.2 and 2.8 (Supardan and colleagues, 2019)."], "against_photoemission": "This very pair wasn't compared. In the check's Ta₂O₅ on GaN, the insulator's conduction edge over the channel's valence edge is 0.78 eV above one group's measured value, and the barrier for holes is 0.44 eV above one group's measured value. Nitrogen moves the valence edge, and this design may miss by another amount.", "quench_ps": 13.8, "partly_crystallised": false, "strongest_bragg_peak_of_the_cations": 0.239, "barriers_ev": {"electrons": 0.433, "holes": 0.829}, "r2scan_gap_at_one_k_point_ev": 1.899, "largest_force_left_ev_angstrom": 0.109, "structure_from_learned_potential": {"lattice_angstrom": [[9.567, 5.524, 0.0], [-9.567, 5.524, 0.0], [0.0, 0.0, 46.779]], "sites_fractional": [["Ga", 0.0023, 0.5095, 0.6012], ["Ga", 0.1711, 0.8387, 0.6009], ["Ga", 0.0043, 0.9999, 0.5987], ["Ga", 0.1673, 0.3333, 0.5998], ["Ga", 0.3373, 0.6693, 0.6007], ["Ga", 0.3348, 0.1669, 0.6018], ["Ga", 0.4972, 0.4973, 0.6005], ["Ga", 0.6679, 0.8338, 0.5994], ["Ga", 0.5032, 0.0021, 0.6014], ["Ga", 0.6677, 0.3357, 0.5978], ["Ga", 0.8313, 0.6678, 0.5973], ["Ga", 0.8336, 0.1661, 0.599], ["N", 0.1723, 0.6716, 0.5868], ["N", 0.3364, 0.003, 0.5863], ["N", 0.1688, 0.1667, 0.5861], ["N", 0.3332, 0.5017, 0.5863], ["N", 0.5024, 0.8358, 0.5863], ["N", 0.4973, 0.3336, 0.5858], ["N", 0.6622, 0.6644, 0.5859], ["N", 0.8361, 0.9997, 0.5858], ["N", 0.6694, 0.1677, 0.5857], ["N", 0.8345, 0.5021, 0.5853], ["N", 0.0019, 0.834, 0.5853], ["N", 0.0004, 0.3379, 0.5873], ["Ga", 0.1678, 0.6676, 0.5449], ["Ga", 0.3338, 0.0006, 0.545], ["Ga", 0.1677, 0.1667, 0.5445], ["Ga", 0.3336, 0.5007, 0.5446], ["Ga", 0.4999, 0.8339, 0.5447], ["Ga", 0.4987, 0.3331, 0.5444], ["Ga", 0.6654, 0.6659, 0.5441], ["Ga", 0.8338, 0.9998, 0.5441], ["Ga", 0.6665, 0.166, 0.5443], ["Ga", 0.8339, 0.4999, 0.5439], ["Ga", 0.0011, 0.8338, 0.544], ["Ga", 0.0002, 0.3345, 0.545], ["N", 0.0, 0.5, 0.5306], ["N", 0.1667, 0.8333, 0.5306], ["N", 0.0, 0.0, 0.5306], ["N", 0.1667, 0.3333, 0.5306], ["N", 0.3333, 0.6667, 0.5306], ["N", 0.3333, 0.1667, 0.5306], ["N", 0.5, 0.5, 0.5306], ["N", 0.6667, 0.8333, 0.5306], ["N", 0.5, 0.0, 0.5306], ["N", 0.6667, 0.3333, 0.5306], ["N", 0.8333, 0.6667, 0.5306], ["N", 0.8333, 0.1667, 0.5306], ["Ga", 0.0, 0.5, 0.4888], ["Ga", 0.1667, 0.8333, 0.4888], ["Ga", 0.0, 0.0, 0.4888], ["Ga", 0.1667, 0.3333, 0.4888], ["Ga", 0.3333, 0.6667, 0.4888], ["Ga", 0.3333, 0.1667, 0.4888], ["Ga", 0.5, 0.5, 0.4888], ["Ga", 0.6667, 0.8333, 0.4888], ["Ga", 0.5, 0.0, 0.4888], ["Ga", 0.6667, 0.3333, 0.4888], ["Ga", 0.8333, 0.6667, 0.4888], ["Ga", 0.8333, 0.1667, 0.4888], ["N", 0.1667, 0.6667, 0.4751], ["N", 0.3333, 1.0, 0.4751], ["N", 0.1667, 0.1667, 0.4751], ["N", 0.3333, 0.5, 0.4751], ["N", 0.5, 0.8333, 0.4751], ["N", 0.5, 0.3333, 0.4751], ["N", 0.6667, 0.6667, 0.4751], ["N", 0.8333, 1.0, 0.4751], ["N", 0.6667, 0.1667, 0.4751], ["N", 0.8333, 0.5, 0.4751], ["N", 0.0, 0.8333, 0.4751], ["N", 1.0, 0.3333, 0.4751], ["Ga", 0.1667, 0.6667, 0.4332], ["Ga", 0.3333, 1.0, 0.4332], ["Ga", 0.1667, 0.1667, 0.4332], ["Ga", 0.3333, 0.5, 0.4332], ["Ga", 0.5, 0.8333, 0.4332], ["Ga", 0.5, 0.3333, 0.4332], ["Ga", 0.6667, 0.6667, 0.4332], ["Ga", 0.8333, 1.0, 0.4332], ["Ga", 0.6667, 0.1667, 0.4332], ["Ga", 0.8333, 0.5, 0.4332], ["Ga", 0.0, 0.8333, 0.4332], ["Ga", 1.0, 0.3333, 0.4332], ["N", 0.0, 0.5, 0.4196], ["N", 0.1667, 0.8333, 0.4196], ["N", 0.0, 0.0, 0.4196], ["N", 0.1667, 0.3333, 0.4196], ["N", 0.3333, 0.6667, 0.4196], ["N", 0.3333, 0.1667, 0.4196], ["N", 0.5, 0.5, 0.4196], ["N", 0.6667, 0.8333, 0.4196], ["N", 0.5, 0.0, 0.4196], ["N", 0.6667, 0.3333, 0.4196], ["N", 0.8333, 0.6667, 0.4196], ["N", 0.8333, 0.1667, 0.4196], ["Ga", 0.0, 0.5, 0.3777], ["Ga", 0.1667, 0.8333, 0.3777], ["Ga", 0.0, 0.0, 0.3777], ["Ga", 0.1667, 0.3333, 0.3777], ["Ga", 0.3333, 0.6667, 0.3777], ["Ga", 0.3333, 0.1667, 0.3777], ["Ga", 0.5, 0.5, 0.3777], ["Ga", 0.6667, 0.8333, 0.3777], ["Ga", 0.5, 0.0, 0.3777], ["Ga", 0.6667, 0.3333, 0.3777], ["Ga", 0.8333, 0.6667, 0.3777], ["Ga", 0.8333, 0.1667, 0.3777], ["N", 0.1667, 0.6667, 0.364], ["N", 0.3333, 1.0, 0.364], ["N", 0.1667, 0.1667, 0.364], ["N", 0.3333, 0.5, 0.364], ["N", 0.5, 0.8333, 0.364], ["N", 0.5, 0.3333, 0.364], ["N", 0.6667, 0.6667, 0.364], ["N", 0.8333, 1.0, 0.364], ["N", 0.6667, 0.1667, 0.364], ["N", 0.8333, 0.5, 0.364], ["N", 0.0, 0.8333, 0.364], ["N", 1.0, 0.3333, 0.364], ["H", 0.3333, 1.0, 0.3422], ["H", 0.1667, 0.1667, 0.3422], ["H", 0.3333, 0.5, 0.3422], ["H", 0.5, 0.8333, 0.3422], ["H", 0.6667, 0.6667, 0.3422], ["H", 0.6667, 0.1667, 0.3422], ["H", 0.8333, 0.5, 0.3422], ["H", 0.0, 0.8333, 0.3422], ["H", 1.0, 0.3333, 0.3422], ["Ga", 0.0016, 0.5, 0.9997], ["Ga", 0.165, 0.8357, 0.9998], ["Ga", 0.9998, 0.9997, 0.0018], ["Ga", 0.1672, 0.3324, 0.0015], ["Ga", 0.3356, 0.6666, 0.0026], ["Ga", 0.3361, 0.1639, 0.0003], ["Ga", 0.499, 0.5003, 0.0021], ["Ga", 0.6694, 0.8357, 0.0016], ["Ga", 0.4987, 0.9955, 0.9985], ["Ga", 0.6663, 0.332, 0.0016], ["Ga", 0.8348, 0.6649, 0.9988], ["Ga", 0.8341, 0.1653, 0.0004], ["N", 0.1667, 0.6682, 0.0128], ["N", 0.3345, 0.9979, 0.0136], ["N", 0.1694, 0.1654, 0.0135], ["N", 0.3322, 0.4978, 0.015], ["N", 0.5027, 0.8343, 0.015], ["N", 0.4997, 0.3325, 0.0147], ["N", 0.6688, 0.6672, 0.0131], ["N", 0.835, 0.0013, 0.0149], ["N", 0.6643, 0.1629, 0.0136], ["N", 0.8346, 0.5001, 0.0138], ["N", 0.9977, 0.8318, 0.0145], ["N", 0.0013, 0.3334, 0.0141], ["Ga", 0.1661, 0.667, 0.0552], ["Ga", 0.334, 0.9996, 0.0552], ["Ga", 0.1674, 0.1664, 0.0556], ["Ga", 0.3332, 0.4995, 0.0563], ["Ga", 0.5008, 0.8345, 0.056], ["Ga", 0.5, 0.3328, 0.0559], ["Ga", 0.6678, 0.6671, 0.0553], ["Ga", 0.8336, 0.0005, 0.0561], ["Ga", 0.6659, 0.1654, 0.0553], ["Ga", 0.8338, 0.5005, 0.0554], ["Ga", 0.9996, 0.8327, 0.0556], ["Ga", 0.9999, 0.3334, 0.0556], ["N", 0.0, 0.5, 0.0692], ["N", 0.1667, 0.8333, 0.0692], ["N", 0.0, 0.0, 0.0692], ["N", 0.1667, 0.3333, 0.0692], ["N", 0.3333, 0.6667, 0.0692], ["N", 0.3333, 0.1667, 0.0692], ["N", 0.5, 0.5, 0.0692], ["N", 0.6667, 0.8333, 0.0692], ["N", 0.5, 0.0, 0.0692], ["N", 0.6667, 0.3333, 0.0692], ["N", 0.8333, 0.6667, 0.0692], ["N", 0.8333, 0.1667, 0.0692], ["Ga", 0.0, 0.5, 0.111], ["Ga", 0.1667, 0.8333, 0.111], ["Ga", 0.0, 0.0, 0.111], ["Ga", 0.1667, 0.3333, 0.111], ["Ga", 0.3333, 0.6667, 0.111], ["Ga", 0.3333, 0.1667, 0.111], ["Ga", 0.5, 0.5, 0.111], ["Ga", 0.6667, 0.8333, 0.111], ["Ga", 0.5, 0.0, 0.111], ["Ga", 0.6667, 0.3333, 0.111], ["Ga", 0.8333, 0.6667, 0.111], ["Ga", 0.8333, 0.1667, 0.111], ["N", 0.1667, 0.6667, 0.1247], ["N", 0.3333, 1.0, 0.1247], ["N", 0.1667, 0.1667, 0.1247], ["N", 0.3333, 0.5, 0.1247], ["N", 0.5, 0.8333, 0.1247], ["N", 0.5, 0.3333, 0.1247], ["N", 0.6667, 0.6667, 0.1247], ["N", 0.8333, 1.0, 0.1247], ["N", 0.6667, 0.1667, 0.1247], ["N", 0.8333, 0.5, 0.1247], ["N", 0.0, 0.8333, 0.1247], ["N", 1.0, 0.3333, 0.1247], ["Ga", 0.1667, 0.6667, 0.1666], ["Ga", 0.3333, 1.0, 0.1666], ["Ga", 0.1667, 0.1667, 0.1666], ["Ga", 0.3333, 0.5, 0.1666], ["Ga", 0.5, 0.8333, 0.1666], ["Ga", 0.5, 0.3333, 0.1666], ["Ga", 0.6667, 0.6667, 0.1666], ["Ga", 0.8333, 1.0, 0.1666], ["Ga", 0.6667, 0.1667, 0.1666], ["Ga", 0.8333, 0.5, 0.1666], ["Ga", 0.0, 0.8333, 0.1666], ["Ga", 1.0, 0.3333, 0.1666], ["N", 0.0, 0.5, 0.1802], ["N", 0.1667, 0.8333, 0.1802], ["N", 0.0, 0.0, 0.1802], ["N", 0.1667, 0.3333, 0.1802], ["N", 0.3333, 0.6667, 0.1802], ["N", 0.3333, 0.1667, 0.1802], ["N", 0.5, 0.5, 0.1802], ["N", 0.6667, 0.8333, 0.1802], ["N", 0.5, 0.0, 0.1802], ["N", 0.6667, 0.3333, 0.1802], ["N", 0.8333, 0.6667, 0.1802], ["N", 0.8333, 0.1667, 0.1802], ["Ga", 0.0, 0.5, 0.2221], ["Ga", 0.1667, 0.8333, 0.2221], ["Ga", 0.0, 0.0, 0.2221], ["Ga", 0.1667, 0.3333, 0.2221], ["Ga", 0.3333, 0.6667, 0.2221], ["Ga", 0.3333, 0.1667, 0.2221], ["Ga", 0.5, 0.5, 0.2221], ["Ga", 0.6667, 0.8333, 0.2221], ["Ga", 0.5, 0.0, 0.2221], ["Ga", 0.6667, 0.3333, 0.2221], ["Ga", 0.8333, 0.6667, 0.2221], ["Ga", 0.8333, 0.1667, 0.2221], ["N", 0.1667, 0.6667, 0.2358], ["N", 0.3333, 1.0, 0.2358], ["N", 0.1667, 0.1667, 0.2358], ["N", 0.3333, 0.5, 0.2358], ["N", 0.5, 0.8333, 0.2358], ["N", 0.5, 0.3333, 0.2358], ["N", 0.6667, 0.6667, 0.2358], ["N", 0.8333, 1.0, 0.2358], ["N", 0.6667, 0.1667, 0.2358], ["N", 0.8333, 0.5, 0.2358], ["N", 0.0, 0.8333, 0.2358], ["N", 1.0, 0.3333, 0.2358], ["H", 0.3333, 1.0, 0.2576], ["H", 0.1667, 0.1667, 0.2576], ["H", 0.3333, 0.5, 0.2576], ["H", 0.5, 0.8333, 0.2576], ["H", 0.6667, 0.6667, 0.2576], ["H", 0.6667, 0.1667, 0.2576], ["H", 0.8333, 0.5, 0.2576], ["H", 0.0, 0.8333, 0.2576], ["H", 1.0, 0.3333, 0.2576], ["O", 0.5133, 0.4288, 0.7966], ["O", 0.0758, 0.393, 0.818], ["N", 0.1554, 0.8493, 0.6411], ["Ta", 0.169, 0.3017, 0.9236], ["O", 0.8162, 0.8437, 0.8491], ["O", 0.0681, 0.7019, 0.7686], ["O", 0.3682, 0.1723, 0.9607], ["Ta", 0.3104, 0.331, 0.6639], ["N", 0.7762, 0.5493, 0.8027], ["O", 0.5535, 0.3431, 0.8489], ["N", 0.833, 0.1665, 0.96], ["O", 0.7318, 0.2907, 0.7435], ["Ta", 0.4558, 0.7344, 0.7751], ["O", 0.6572, 0.5255, 0.743], ["O", 0.1464, 0.8659, 0.9617], ["O", 0.8376, 0.6828, 0.6368], ["O", 0.3587, 0.0306, 0.6883], ["N", 0.1804, 0.3269, 0.6396], ["O", 0.642, 0.3308, 0.6362], ["Ta", 0.66, 0.4931, 0.7031], ["O", 0.8599, 0.68, 0.9594], ["Ta", 0.187, 0.587, 0.8319], ["Ta", 0.8977, 0.2185, 0.8235], ["O", 0.6258, 0.6222, 0.6887], ["N", 0.335, 0.5758, 0.7549], ["Ta", 0.6588, 0.835, 0.8362], ["Ca", 0.3133, 0.9605, 0.9271], ["O", 0.6708, 0.0504, 0.7286], ["O", 0.5436, 0.8088, 0.6918], ["Ca", 0.2735, 0.3387, 0.8189], ["Ta", 0.0526, 0.1333, 0.7225], ["O", 0.7885, 0.1462, 0.7851], ["Ta", 0.3571, 0.6411, 0.8861], ["O", 0.1756, 0.3284, 0.962], ["Ta", 0.9811, 0.7139, 0.7998], ["O", 0.494, 0.9237, 0.7695], ["Ta", 0.9792, 0.6837, 0.6572], ["O", 0.3769, 0.6849, 0.6409], ["Ta", 0.5229, 0.1796, 0.6591], ["O", 0.0672, 0.8273, 0.6914], ["O", 0.3738, 0.6689, 0.9648], ["O", 0.2264, 0.6696, 0.7086], ["Ta", 0.7273, 0.9075, 0.7216], ["O", 0.325, 0.7065, 0.807], ["Ta", 0.2261, 0.5069, 0.7199], ["O", 0.8123, 0.3099, 0.9061], ["Ta", 0.9843, 0.8449, 0.9395], ["O", 0.4904, 0.6596, 0.9147], ["O", 0.5608, 0.3888, 0.9053], ["Ta", 0.9987, 0.9874, 0.7825], ["O", 0.5018, 0.4825, 0.9627], ["O", 0.6997, 0.0186, 0.8322], ["O", 0.037, 0.6229, 0.8272], ["Ca", 0.3541, 0.8316, 0.6731], ["O", 0.8467, 0.5598, 0.6919], ["O", 0.3057, 0.5157, 0.8507], ["O", 0.2171, 0.6754, 0.8676], ["Ta", 0.4948, 0.8033, 0.9396], ["Ta", 0.5106, 0.3422, 0.9438], ["Ca", 0.0318, 0.6577, 0.7236], ["O", 0.5558, 0.2013, 0.7897], ["O", 0.3075, 0.2568, 0.9139], ["Ta", 0.6604, 0.605, 0.7799], ["N", 0.5835, 0.7102, 0.8025], ["O", 0.7065, 0.2454, 0.6835], ["O", 0.9803, 0.9934, 0.9619], ["O", 0.2133, 0.4668, 0.9058], ["Ta", 0.636, 0.1177, 0.7661], ["N", 0.0672, 0.9062, 0.8114], ["Ta", 0.5246, 0.6828, 0.6618], ["O", 0.0003, 0.9974, 0.6404], ["Ta", 0.8462, 0.9907, 0.6581], ["N", 0.6666, 0.3344, 0.9604], ["O", 0.1149, 0.3079, 0.7369], ["N", 0.5067, 0.0244, 0.641], ["O", 0.443, 0.1041, 0.8878], ["O", 0.8529, 0.7768, 0.7775], ["Ca", 0.0097, 0.3562, 0.6591], ["O", 0.9999, 0.1233, 0.808], ["O", 0.9946, 0.1541, 0.9141], ["O", 0.6194, 0.7623, 0.7483], ["Ca", 0.0447, 0.9702, 0.8619], ["O", 0.145, 0.0865, 0.7571], ["Ta", 0.6453, 0.361, 0.8142], ["O", 0.9967, 0.4175, 0.7092], ["O", 0.2587, 0.197, 0.8565], ["O", 0.097, 0.8942, 0.9064], ["N", 0.3293, 0.4829, 0.691], ["O", 0.6645, 0.9779, 0.9135], ["Ta", 0.4204, 0.2508, 0.8787], ["O", 0.3638, 0.7939, 0.9108], ["O", 0.4791, 0.4975, 0.6412], ["N", 0.0079, 0.5448, 0.6411], ["Ta", 0.8214, 0.0108, 0.9342], ["O", 0.8473, 0.8678, 0.9172], ["N", 0.1703, 0.1505, 0.6902], ["Ta", 0.1966, 0.0022, 0.6699], ["O", 0.5194, 0.77, 0.8636], ["O", 0.6775, 0.8632, 0.9617], ["Ca", 0.6863, 0.1328, 0.8766], ["O", 0.4742, 0.9522, 0.9597], ["O", 0.8259, 0.8748, 0.6918], ["Ta", 0.8185, 0.249, 0.7115], ["O", 0.7723, 0.3022, 0.8289], ["N", 0.8908, 0.1274, 0.6963], ["O", 0.9145, 0.193, 0.8603], ["N", 0.6803, 0.833, 0.6406], ["O", 0.8465, 0.1458, 0.6389], ["N", 0.8845, 0.9904, 0.7471], ["Ta", 0.8269, 0.3264, 0.9441], ["O", 0.9866, 0.4795, 0.9603], ["O", 0.5093, 0.3302, 0.6897], ["N", 0.3383, 0.171, 0.6435]]}, "structure_after_r2scan": {"lattice_angstrom": [[9.567, 5.524, 0.0], [-9.567, 5.524, 0.0], [0.0, 0.0, 46.779]], "sites_fractional": [["Ga", 0.0013, 0.5081, 0.6011], ["Ga", 0.1697, 0.8374, 0.6009], ["Ga", 0.0034, 0.9988, 0.5987], ["Ga", 0.1673, 0.3323, 0.5994], ["Ga", 0.3376, 0.6689, 0.6001], ["Ga", 0.3332, 0.1658, 0.6017], ["Ga", 0.4962, 0.4965, 0.6004], ["Ga", 0.6683, 0.8344, 0.599], ["Ga", 0.5021, 0.0016, 0.6009], ["Ga", 0.6659, 0.3342, 0.5978], ["Ga", 0.8309, 0.6666, 0.597], ["Ga", 0.8337, 0.1654, 0.5989], ["N", 0.1719, 0.6709, 0.5868], ["N", 0.335, 0.0021, 0.5862], ["N", 0.1676, 0.1652, 0.5859], ["N", 0.3332, 0.5012, 0.5861], ["N", 0.5026, 0.8357, 0.586], ["N", 0.4961, 0.333, 0.5858], ["N", 0.6618, 0.6638, 0.586], ["N", 0.8365, 0.9997, 0.5856], ["N", 0.6695, 0.1674, 0.5857], ["N", 0.8334, 0.5007, 0.5852], ["N", 0.0009, 0.8333, 0.5853], ["N", 0.0002, 0.3372, 0.5872], ["Ga", 0.1677, 0.6676, 0.5449], ["Ga", 0.3335, 0.0005, 0.5449], ["Ga", 0.1675, 0.1664, 0.5444], ["Ga", 0.3336, 0.5006, 0.5445], ["Ga", 0.5, 0.834, 0.5445], ["Ga", 0.4985, 0.3331, 0.5444], ["Ga", 0.6652, 0.6658, 0.5442], ["Ga", 0.8339, 0.9999, 0.544], ["Ga", 0.6666, 0.1661, 0.5443], ["Ga", 0.8337, 0.4997, 0.544], ["Ga", 0.001, 0.8339, 0.544], ["Ga", 0.0002, 0.3344, 0.5449], ["N", 0.0, 0.5, 0.5306], ["N", 0.1667, 0.8333, 0.5306], ["N", 0.0, 0.0, 0.5306], ["N", 0.1667, 0.3333, 0.5306], ["N", 0.3333, 0.6667, 0.5306], ["N", 0.3333, 0.1667, 0.5306], ["N", 0.5, 0.5, 0.5306], ["N", 0.6667, 0.8333, 0.5306], ["N", 0.5, 0.0, 0.5306], ["N", 0.6667, 0.3333, 0.5306], ["N", 0.8333, 0.6667, 0.5306], ["N", 0.8333, 0.1667, 0.5306], ["Ga", 0.0, 0.5, 0.4888], ["Ga", 0.1667, 0.8333, 0.4888], ["Ga", 0.0, 0.0, 0.4888], ["Ga", 0.1667, 0.3333, 0.4888], ["Ga", 0.3333, 0.6667, 0.4888], ["Ga", 0.3333, 0.1667, 0.4888], ["Ga", 0.5, 0.5, 0.4888], ["Ga", 0.6667, 0.8333, 0.4888], ["Ga", 0.5, 0.0, 0.4888], ["Ga", 0.6667, 0.3333, 0.4888], ["Ga", 0.8333, 0.6667, 0.4888], ["Ga", 0.8333, 0.1667, 0.4888], ["N", 0.1667, 0.6667, 0.4751], ["N", 0.3333, 1.0, 0.4751], ["N", 0.1667, 0.1667, 0.4751], ["N", 0.3333, 0.5, 0.4751], ["N", 0.5, 0.8333, 0.4751], ["N", 0.5, 0.3333, 0.4751], ["N", 0.6667, 0.6667, 0.4751], ["N", 0.8333, 1.0, 0.4751], ["N", 0.6667, 0.1667, 0.4751], ["N", 0.8333, 0.5, 0.4751], ["N", 0.0, 0.8333, 0.4751], ["N", 1.0, 0.3333, 0.4751], ["Ga", 0.1667, 0.6667, 0.4332], ["Ga", 0.3333, 1.0, 0.4332], ["Ga", 0.1667, 0.1667, 0.4332], ["Ga", 0.3333, 0.5, 0.4332], ["Ga", 0.5, 0.8333, 0.4332], ["Ga", 0.5, 0.3333, 0.4332], ["Ga", 0.6667, 0.6667, 0.4332], ["Ga", 0.8333, 1.0, 0.4332], ["Ga", 0.6667, 0.1667, 0.4332], ["Ga", 0.8333, 0.5, 0.4332], ["Ga", 0.0, 0.8333, 0.4332], ["Ga", 1.0, 0.3333, 0.4332], ["N", 0.0, 0.5, 0.4196], ["N", 0.1667, 0.8333, 0.4196], ["N", 0.0, 0.0, 0.4196], ["N", 0.1667, 0.3333, 0.4196], ["N", 0.3333, 0.6667, 0.4196], ["N", 0.3333, 0.1667, 0.4196], ["N", 0.5, 0.5, 0.4196], ["N", 0.6667, 0.8333, 0.4196], ["N", 0.5, 0.0, 0.4196], ["N", 0.6667, 0.3333, 0.4196], ["N", 0.8333, 0.6667, 0.4196], ["N", 0.8333, 0.1667, 0.4196], ["Ga", 0.0, 0.5, 0.3777], ["Ga", 0.1667, 0.8333, 0.3777], ["Ga", 0.0, 0.0, 0.3777], ["Ga", 0.1667, 0.3333, 0.3777], ["Ga", 0.3333, 0.6667, 0.3777], ["Ga", 0.3333, 0.1667, 0.3777], ["Ga", 0.5, 0.5, 0.3777], ["Ga", 0.6667, 0.8333, 0.3777], ["Ga", 0.5, 0.0, 0.3777], ["Ga", 0.6667, 0.3333, 0.3777], ["Ga", 0.8333, 0.6667, 0.3777], ["Ga", 0.8333, 0.1667, 0.3777], ["N", 0.1667, 0.6667, 0.364], ["N", 0.3333, 1.0, 0.364], ["N", 0.1667, 0.1667, 0.364], ["N", 0.3333, 0.5, 0.364], ["N", 0.5, 0.8333, 0.364], ["N", 0.5, 0.3333, 0.364], ["N", 0.6667, 0.6667, 0.364], ["N", 0.8333, 1.0, 0.364], ["N", 0.6667, 0.1667, 0.364], ["N", 0.8333, 0.5, 0.364], ["N", 0.0, 0.8333, 0.364], ["N", 1.0, 0.3333, 0.364], ["H", 0.3333, 1.0, 0.3422], ["H", 0.1667, 0.1667, 0.3422], ["H", 0.3333, 0.5, 0.3422], ["H", 0.5, 0.8333, 0.3422], ["H", 0.6667, 0.6667, 0.3422], ["H", 0.6667, 0.1667, 0.3422], ["H", 0.8333, 0.5, 0.3422], ["H", 0.0, 0.8333, 0.3422], ["H", 1.0, 0.3333, 0.3422], ["Ga", 0.0005, 0.4995, 0.9993], ["Ga", 0.1636, 0.8357, 0.9998], ["Ga", 0.9986, 0.9996, 0.0015], ["Ga", 0.1661, 0.3324, 0.0015], ["Ga", 0.3344, 0.6661, 0.0023], ["Ga", 0.3348, 0.1636, 0.0001], ["Ga", 0.4983, 0.5007, 0.0018], ["Ga", 0.6682, 0.8356, 0.0012], ["Ga", 0.4973, 0.9946, 0.9981], ["Ga", 0.6653, 0.3319, 0.0013], ["Ga", 0.8336, 0.6644, 0.9987], ["Ga", 0.8327, 0.1657, 0.0001], ["N", 0.1657, 0.668, 0.0126], ["N", 0.3337, 0.9979, 0.0134], ["N", 0.1683, 0.1651, 0.0134], ["N", 0.3317, 0.4978, 0.0149], ["N", 0.5018, 0.8337, 0.0147], ["N", 0.4987, 0.3326, 0.0144], ["N", 0.6682, 0.6675, 0.013], ["N", 0.8338, 0.0013, 0.0145], ["N", 0.6628, 0.1624, 0.0135], ["N", 0.834, 0.5001, 0.0137], ["N", 0.9964, 0.8318, 0.0143], ["N", 0.0002, 0.3334, 0.014], ["Ga", 0.1659, 0.6669, 0.0551], ["Ga", 0.334, 0.9997, 0.0552], ["Ga", 0.1673, 0.1663, 0.0555], ["Ga", 0.3331, 0.4996, 0.0562], ["Ga", 0.5007, 0.8345, 0.0558], ["Ga", 0.4998, 0.3329, 0.0558], ["Ga", 0.6677, 0.6672, 0.0553], ["Ga", 0.8334, 0.0006, 0.0559], ["Ga", 0.6655, 0.1653, 0.0551], ["Ga", 0.8337, 0.5005, 0.0553], ["Ga", 0.9992, 0.8327, 0.0556], ["Ga", 0.9996, 0.3334, 0.0555], ["N", 0.0, 0.5, 0.0692], ["N", 0.1667, 0.8333, 0.0692], ["N", 0.0, 0.0, 0.0692], ["N", 0.1667, 0.3333, 0.0692], ["N", 0.3333, 0.6667, 0.0692], ["N", 0.3333, 0.1667, 0.0692], ["N", 0.5, 0.5, 0.0692], ["N", 0.6667, 0.8333, 0.0692], ["N", 0.5, 0.0, 0.0692], ["N", 0.6667, 0.3333, 0.0692], ["N", 0.8333, 0.6667, 0.0692], ["N", 0.8333, 0.1667, 0.0692], ["Ga", 0.0, 0.5, 0.111], ["Ga", 0.1667, 0.8333, 0.111], ["Ga", 0.0, 0.0, 0.111], ["Ga", 0.1667, 0.3333, 0.111], ["Ga", 0.3333, 0.6667, 0.111], ["Ga", 0.3333, 0.1667, 0.111], ["Ga", 0.5, 0.5, 0.111], ["Ga", 0.6667, 0.8333, 0.111], ["Ga", 0.5, 0.0, 0.111], ["Ga", 0.6667, 0.3333, 0.111], ["Ga", 0.8333, 0.6667, 0.111], ["Ga", 0.8333, 0.1667, 0.111], ["N", 0.1667, 0.6667, 0.1247], ["N", 0.3333, 1.0, 0.1247], ["N", 0.1667, 0.1667, 0.1247], ["N", 0.3333, 0.5, 0.1247], ["N", 0.5, 0.8333, 0.1247], ["N", 0.5, 0.3333, 0.1247], ["N", 0.6667, 0.6667, 0.1247], ["N", 0.8333, 1.0, 0.1247], ["N", 0.6667, 0.1667, 0.1247], ["N", 0.8333, 0.5, 0.1247], ["N", 0.0, 0.8333, 0.1247], ["N", 1.0, 0.3333, 0.1247], ["Ga", 0.1667, 0.6667, 0.1666], ["Ga", 0.3333, 1.0, 0.1666], ["Ga", 0.1667, 0.1667, 0.1666], ["Ga", 0.3333, 0.5, 0.1666], ["Ga", 0.5, 0.8333, 0.1666], ["Ga", 0.5, 0.3333, 0.1666], ["Ga", 0.6667, 0.6667, 0.1666], ["Ga", 0.8333, 1.0, 0.1666], ["Ga", 0.6667, 0.1667, 0.1666], ["Ga", 0.8333, 0.5, 0.1666], ["Ga", 0.0, 0.8333, 0.1666], ["Ga", 1.0, 0.3333, 0.1666], ["N", 0.0, 0.5, 0.1802], ["N", 0.1667, 0.8333, 0.1802], ["N", 0.0, 0.0, 0.1802], ["N", 0.1667, 0.3333, 0.1802], ["N", 0.3333, 0.6667, 0.1802], ["N", 0.3333, 0.1667, 0.1802], ["N", 0.5, 0.5, 0.1802], ["N", 0.6667, 0.8333, 0.1802], ["N", 0.5, 0.0, 0.1802], ["N", 0.6667, 0.3333, 0.1802], ["N", 0.8333, 0.6667, 0.1802], ["N", 0.8333, 0.1667, 0.1802], ["Ga", 0.0, 0.5, 0.2221], ["Ga", 0.1667, 0.8333, 0.2221], ["Ga", 0.0, 0.0, 0.2221], ["Ga", 0.1667, 0.3333, 0.2221], ["Ga", 0.3333, 0.6667, 0.2221], ["Ga", 0.3333, 0.1667, 0.2221], ["Ga", 0.5, 0.5, 0.2221], ["Ga", 0.6667, 0.8333, 0.2221], ["Ga", 0.5, 0.0, 0.2221], ["Ga", 0.6667, 0.3333, 0.2221], ["Ga", 0.8333, 0.6667, 0.2221], ["Ga", 0.8333, 0.1667, 0.2221], ["N", 0.1667, 0.6667, 0.2358], ["N", 0.3333, 1.0, 0.2358], ["N", 0.1667, 0.1667, 0.2358], ["N", 0.3333, 0.5, 0.2358], ["N", 0.5, 0.8333, 0.2358], ["N", 0.5, 0.3333, 0.2358], ["N", 0.6667, 0.6667, 0.2358], ["N", 0.8333, 1.0, 0.2358], ["N", 0.6667, 0.1667, 0.2358], ["N", 0.8333, 0.5, 0.2358], ["N", 0.0, 0.8333, 0.2358], ["N", 1.0, 0.3333, 0.2358], ["H", 0.3333, 1.0, 0.2576], ["H", 0.1667, 0.1667, 0.2576], ["H", 0.3333, 0.5, 0.2576], ["H", 0.5, 0.8333, 0.2576], ["H", 0.6667, 0.6667, 0.2576], ["H", 0.6667, 0.1667, 0.2576], ["H", 0.8333, 0.5, 0.2576], ["H", 0.0, 0.8333, 0.2576], ["H", 1.0, 0.3333, 0.2576], ["O", 0.4967, 0.4265, 0.7963], ["O", 0.0591, 0.3925, 0.8173], ["N", 0.1517, 0.8443, 0.6411], ["Ta", 0.1608, 0.3032, 0.9238], ["O", 0.804, 0.8327, 0.8486], ["O", 0.0469, 0.6929, 0.7695], ["O", 0.3649, 0.1715, 0.9603], ["Ta", 0.3087, 0.3307, 0.6639], ["N", 0.758, 0.5445, 0.8027], ["O", 0.5309, 0.3408, 0.8486], ["N", 0.827, 0.1648, 0.9596], ["O", 0.7113, 0.285, 0.7405], ["Ta", 0.4407, 0.7359, 0.7754], ["O", 0.645, 0.5259, 0.7436], ["O", 0.1418, 0.8644, 0.9618], ["O", 0.8379, 0.6783, 0.6364], ["O", 0.3557, 0.0273, 0.6876], ["N", 0.1805, 0.3246, 0.6391], ["O", 0.6342, 0.3251, 0.636], ["Ta", 0.653, 0.4884, 0.7043], ["O", 0.8533, 0.6764, 0.9591], ["Ta", 0.1696, 0.5861, 0.8319], ["Ta", 0.8811, 0.2178, 0.8229], ["O", 0.615, 0.6127, 0.6884], ["N", 0.3301, 0.5777, 0.7545], ["Ta", 0.6486, 0.8312, 0.8364], ["Ca", 0.309, 0.9586, 0.9273], ["O", 0.6708, 0.0485, 0.7288], ["O", 0.5367, 0.8045, 0.6913], ["Ca", 0.254, 0.332, 0.8197], ["Ta", 0.0543, 0.1346, 0.7235], ["O", 0.7742, 0.1519, 0.784], ["Ta", 0.3448, 0.6404, 0.8855], ["O", 0.17, 0.327, 0.9622], ["Ta", 0.9631, 0.7098, 0.8007], ["O", 0.479, 0.9237, 0.7673], ["Ta", 0.9758, 0.6773, 0.6576], ["O", 0.3796, 0.6848, 0.64], ["Ta", 0.5186, 0.1735, 0.6591], ["O", 0.0631, 0.8268, 0.6913], ["O", 0.3671, 0.6651, 0.9643], ["O", 0.2138, 0.6641, 0.7078], ["Ta", 0.7225, 0.9034, 0.7222], ["O", 0.3026, 0.7038, 0.8059], ["Ta", 0.2142, 0.5028, 0.7203], ["O", 0.8029, 0.3075, 0.9061], ["Ta", 0.9796, 0.8418, 0.9397], ["O", 0.4819, 0.6574, 0.9136], ["O", 0.5515, 0.3802, 0.9052], ["Ta", 0.9903, 0.9873, 0.7832], ["O", 0.5011, 0.4851, 0.9624], ["O", 0.6921, 0.0144, 0.8306], ["O", 0.0163, 0.6181, 0.8287], ["Ca", 0.3473, 0.8249, 0.6727], ["O", 0.8397, 0.5586, 0.6924], ["O", 0.2883, 0.5139, 0.8504], ["O", 0.2105, 0.6815, 0.8672], ["Ta", 0.4892, 0.7983, 0.9394], ["Ta", 0.5069, 0.3422, 0.944], ["Ca", 0.0246, 0.66, 0.7241], ["O", 0.5411, 0.2021, 0.7886], ["O", 0.2981, 0.2576, 0.9139], ["Ta", 0.6422, 0.6039, 0.7803], ["N", 0.5652, 0.7084, 0.8029], ["O", 0.7054, 0.2366, 0.6816], ["O", 0.9761, 0.9918, 0.9616], ["O", 0.2025, 0.4671, 0.9056], ["Ta", 0.62, 0.1189, 0.7648], ["N", 0.0579, 0.905, 0.8116], ["Ta", 0.5298, 0.6878, 0.6611], ["O", 0.0011, 0.9946, 0.6407], ["Ta", 0.8494, 0.9923, 0.6588], ["N", 0.6636, 0.334, 0.9602], ["O", 0.104, 0.3069, 0.7379], ["N", 0.502, 0.0204, 0.6404], ["O", 0.4293, 0.0971, 0.8867], ["O", 0.8377, 0.7761, 0.7799], ["Ca", 0.0132, 0.3557, 0.66], ["O", 0.9869, 0.1242, 0.8074], ["O", 0.9869, 0.1556, 0.9137], ["O", 0.611, 0.7621, 0.749], ["Ca", 0.0309, 0.9556, 0.8629], ["O", 0.1407, 0.0898, 0.7583], ["Ta", 0.6257, 0.3578, 0.8142], ["O", 0.9869, 0.4138, 0.7091], ["O", 0.2405, 0.1885, 0.8573], ["O", 0.0909, 0.8864, 0.9066], ["N", 0.3111, 0.4723, 0.6913], ["O", 0.6604, 0.9747, 0.9128], ["Ta", 0.4043, 0.2438, 0.879], ["O", 0.3579, 0.7936, 0.9111], ["O", 0.4757, 0.4961, 0.6412], ["N", 0.0049, 0.5403, 0.6411], ["Ta", 0.8163, 0.0091, 0.9338], ["O", 0.8472, 0.8698, 0.9164], ["N", 0.1655, 0.1467, 0.6905], ["Ta", 0.1918, 0.9994, 0.6698], ["O", 0.5061, 0.7689, 0.8631], ["O", 0.6729, 0.8599, 0.9611], ["Ca", 0.6741, 0.1315, 0.8765], ["O", 0.4706, 0.9505, 0.9594], ["O", 0.8137, 0.8665, 0.6916], ["Ta", 0.8111, 0.242, 0.711], ["O", 0.752, 0.2964, 0.8286], ["N", 0.8915, 0.1251, 0.6962], ["O", 0.8963, 0.1935, 0.86], ["N", 0.6838, 0.8356, 0.64], ["O", 0.8502, 0.1445, 0.6385], ["N", 0.8841, 0.9838, 0.7462], ["Ta", 0.8234, 0.3262, 0.9441], ["O", 0.9834, 0.4793, 0.9599], ["O", 0.5059, 0.3261, 0.69], ["N", 0.3338, 0.1678, 0.6433]]}, "definitions": "The barrier for holes is the channel's valence edge less the insulator's, and that for electrons is the insulator's conduction edge less the channel's. By our own rule, the glass's valence edge passes over one filled level for every 20 anions, which in oxides usually puts it 0.2 to 0.7 eV under the highest, and with nitrogen can put it further. Its conduction edge passes over up to as many empty levels that are spread over fewer than ten atoms.", "run_times": ["r²SCAN and HSE06 on the channel's crystal (4 atoms): 11 s on 16 vCPUs (Intel Xeon).", "melt, quench and vibrations of the glass with PET-MAD, 6 runs (105 atoms): 1,223 to 2,577 s each on 4 vCPUs (AMD EPYC, Intel Xeon).", "r²SCAN relaxation of the glass in the DFT code, 6 runs (105 atoms): 438 to 1,226 s each on 16 vCPUs (Intel Xeon).", "levels of the glass in the DFT code, once with HSE06 and twice with dielectric-dependent PBE0, 6 runs (105 atoms): 366 to 1,167 s each on 16 vCPUs (Intel Xeon).", "melt and quench of the insulator on the channel with PET-MAD, 10 runs (281 atoms): 784 to 1,726 s each on 16 vCPUs (AMD EPYC, Intel Xeon).", "r²SCAN relaxation of the stack in the DFT code, 10 runs (371 atoms): 532 to 1,180 s each on 16 vCPUs (Intel Xeon)."]}